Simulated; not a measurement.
{"material": "amorphous SiO₂/largely crystalline HfO₂ with an oxide layer of 50% Dy and 50% Ra, at 3.6×10¹⁴ cations/cm²", "family": "thinner and thicker dipole layers between amorphous silica and largely crystalline hafnia", "design": {"dopant": "Ra", "codopant": "Dy", "share": 50, "cations": 4}, "added_cations_1e14_per_cm2": {"Dy": 1.81, "Ra": 1.81}, "method": "Learned potentials made this structure. NEP89 quenched the two films, and PET-MAD relaxed them, and then, with every mass set to 25 u, melted the middle of the stack at 5000 K, held it at 3200 K for 4.5 ps, cooled it to 1400 K in 9 ps and then to 100 K, and relaxed it. r²SCAN in our DFT code at 500 eV (PAW, Γ point, dipole correction) then relaxed it for up to 12 steps, towards 0.12 eV/Å. Atoms tagged 0 stayed where the potentials put them, and those tagged 2 moved as one body. The undoped stacks' and crystalline oxides' values were calculated beforehand in our DFT code, with the same PAW files. A threshold shift is the vacuum step of a blank, which is the same stack with a layer of HfO₂, less this stack's. The learned potential is poor for open 4f shells, so it melted Y in place of Dy, and only the DFT relaxation tells the two apart. There Dy is trivalent, with its 4f electrons held in the core, so their levels are left out of the gap. The blank's layer has as many cations as this one. What HSE06 adds to the blank is taken from a blank with eight. No cell was tested for whether bonds still join the silica to the hafnia.", "check_against_measurements": "At this dose the method failed its check. With La, Al and Y, mean shifts from the blank were 0.165 V off, where predicting no shift gives 0.166, though the three came out in the measured order. From the stack with no layer, which wasn't the check's zero, they were 0.05 V off. The measured values were interpolated or scaled from other doses, and the other elements and quantities are unchecked at this one. Measured with Dy alone, in other stacks: about −0.25 V from a 1 nm cap, of which an unknown share reached the interface (Van Elshocht et al., Journal of Vacuum Science and Technology B 27, 209, 2009). No measured shift was compared for Ra.", "limits": "There is no silicon channel, gate metal or fixed charge, and the layer was put at the interface by hand. The potentials have no explicit long-range electrostatics. PET-MAD's energies favour large dipoles more than r²SCAN's do, so it probably exaggerates differences between layers. The slab's free faces can set its gap. The melt's height is fixed by an assumed volume for each oxide, which the added thickness mostly repeats.", "note": "This is one small glass. Its step scatters from glass to glass by 0.6 to 1.2 V, depending on the layer, so only the mean of many is a prediction. A state's shares are as our DFT code divides it among the atoms, and another division would give other shares.", "caution": "Some of these results are doubtful; see the notes after them.", "zero_of_the_shifts": "The blank only adds HfO₂ to HfO₂, which should shift nothing, yet its vacuum step lies 0.21 ± 0.05 V from that of the stack with no layer, for an unknown cause. So the zero of these shifts is unsure by about that much, and those from the blank were mostly more negative than the measured ones.", "threshold_shift_of_all_cells_V": {"mean": -0.518, "standard_error": 0.079, "cells": 128, "mean_from_the_stack_with_no_layer": -0.305}, "r2SCAN": {"vacuum_step_hafnia_less_silica_eV": -1.002, "slab_gap_eV": 3.533, "highest_filled_state_shares": {"O": 0.95, "Si": 0.0, "Hf": 0.04, "Dy": 0.0, "Ra": 0.01}, "lowest_empty_state_shares": {"O": 0.44, "Si": 0.0, "Hf": 0.55, "Dy": 0.0, "Ra": 0.01}, "threshold_shift_V": -0.4, "largest_force_left_eV_per_angstrom": 0.097, "dopants": {"Dy": {"effective_coordination_number": 4.39, "oxygen_bond_angstrom": 2.202, "share_of_its_oxygens_on_Si": 0.3, "share_of_its_oxygens_on_Hf": 0.8}, "Ra": {"effective_coordination_number": 6.24, "oxygen_bond_angstrom": 2.814, "share_of_its_oxygens_on_Si": 0.0, "share_of_its_oxygens_on_Hf": 1.0}}, "Si_O_Si_bridges": 44, "oxygens_on_one_Si": 8, "O_O_bonds": 0}, "structure_from_the_learned_potentials": {"cell_angstrom": [10.5, 10.5, 28.0], "elements": "O O O Si O Si Si Si Si O O O Si O O Si O O Si O Si O O Si O Si O Si O Si O O O O O Si O O Si O Si O O O O O O Si O O O O O O O Si O Si Si Si Si O Si O O O O O Si O O O O Hf O Hf Hf O O O O O O O O O Hf Hf O O O Hf O Hf O O O O Hf O Hf O O O Hf O Hf Hf O O O O Hf Hf Hf O Hf Hf O Hf O O O Hf Hf Hf O O O Hf O Hf O O O O O O O O Hf O O O O Dy O O Ra O O Ra Dy", "tags": "101001111001011111000011000010001111110101010010000100011110101101010100221221221222211121211122222122112111212212211112111122121221112121111222111111111", "positions_angstrom": [[2.756, 5.182, 10.233], [8.64, 5.703, 7.591], [2.442, 9.838, 9.043], [5.654, 4.928, 6.782], [6.681, 10.021, 8.891], [5.986, 0.975, 9.173], [3.605, 4.942, 11.576], [2.226, 8.654, 12.164], [1.529, 4.755, 9.28], [6.353, 4.644, 8.228], [8.553, 8.902, 7.473], [1.29, 2.271, 12.548], [1.719, 0.686, 8.572], [7.571, 0.274, 12.061], [10.462, 5.547, 12.01], [8.926, 10.129, 11.493], [4.682, 0.922, 10.258], [10.173, 0.491, 12.037], [2.967, 1.622, 6.003], [2.766, 3.223, 5.692], [8.082, 9.222, 8.97], [2.188, 3.916, 8.061], [7.924, 7.838, 9.846], [1.208, 1.007, 11.578], [8.873, 7.211, 5.444], [7.969, 4.474, 8.438], [9.904, 9.843, 5.432], [2.728, 4.519, 6.646], [0.417, 3.899, 10.057], [0.227, 0.651, 5.973], [0.451, 7.987, 6.814], [4.494, 1.259, 5.51], [9.115, 3.372, 12.115], [9.06, 10.155, 9.88], [8.475, 4.612, 9.972], [2.867, 8.349, 9.405], [1.315, 1.36, 9.997], [4.374, 8.111, 9.971], [8.563, 2.838, 6.05], [8.079, 1.935, 14.048], [8.208, 5.837, 6.02], [6.625, 2.201, 10.144], [2.876, 1.287, 7.597], [5.86, 2.014, 12.7], [8.455, 3.114, 7.664], [5.592, 3.574, 5.916], [1.241, 8.085, 13.311], [9.53, 8.482, 6.26], [0.432, 0.506, 7.589], [6.58, 5.996, 5.973], [1.726, 0.815, 5.311], [1.908, 7.982, 10.699], [4.114, 5.325, 6.907], [0.811, 6.047, 8.6], [7.326, 1.817, 5.635], [7.758, 7.573, 11.479], [7.799, 6.093, 12.049], [5.298, 2.161, 11.155], [4.831, 7.659, 11.476], [1.43, 6.865, 7.348], [6.963, 0.956, 13.409], [1.761, 5.754, 6.197], [9.752, 4.457, 11.047], [4.451, 3.522, 11.364], [8.563, 4.352, 5.365], [3.766, 8.274, 12.534], [5.712, 1.647, 7.749], [2.154, 10.276, 12.026], [5.797, 2.002, 6.178], [8.917, 8.611, 12.108], [2.737, 7.598, 7.978], [9.898, 2.016, 5.669], [8.284, 3.086, 20.876], [9.758, 10.086, 22.26], [0.129, 0.694, 14.775], [9.759, 3.086, 22.26], [1.92, 8.335, 21.157], [1.721, 1.644, 19.023], [0.553, 4.834, 22.628], [3.033, 6.585, 20.872], [1.752, 4.646, 18.749], [5.754, 6.587, 20.679], [8.612, 1.337, 22.689], [3.361, 4.836, 22.687], [8.282, 6.589, 20.876], [0.16, 4.022, 14.695], [3.325, 3.246, 18.512], [1.008, 5.883, 13.74], [0.553, 8.336, 22.631], [4.34, 8.193, 19.164], [5.753, 10.086, 20.679], [4.809, 10.083, 18.525], [9.941, 7.019, 14.626], [8.74, 6.571, 18.66], [0.507, 3.085, 20.672], [5.801, 1.335, 22.636], [3.035, 3.086, 20.872], [8.613, 8.338, 22.689], [4.507, 3.084, 22.262], [1.084, 9.112, 16.05], [7.17, 1.337, 21.164], [3.36, 1.336, 22.686], [5.12, 7.9, 16.773], [7.353, 6.693, 17.137], [7.172, 4.837, 21.162], [9.753, 5.704, 17.152], [8.307, 6.206, 15.44], [8.541, 9.784, 18.168], [0.504, 10.084, 20.673], [2.699, 5.137, 12.876], [0.505, 6.586, 20.674], [8.614, 4.838, 22.688], [6.507, 8.905, 15.729], [7.168, 8.337, 21.166], [1.922, 4.834, 21.157], [8.607, 9.226, 16.112], [5.595, 6.725, 18.45], [0.883, 4.403, 16.778], [7.286, 5.102, 19.096], [4.504, 10.085, 22.263], [9.955, 3.047, 17.435], [10.239, 0.337, 17.873], [3.256, 10.069, 17.378], [10.135, 2.351, 13.73], [1.921, 1.336, 21.156], [9.758, 6.586, 22.26], [7.227, 8.156, 19.093], [5.802, 4.835, 22.633], [2.4, 2.939, 16.75], [4.505, 6.584, 22.263], [5.756, 3.085, 20.678], [10.262, 9.096, 14.771], [4.571, 4.906, 18.209], [6.538, 10.194, 17.456], [3.36, 8.336, 22.685], [7.121, 7.486, 14.552], [0.552, 1.337, 22.628], [4.623, 1.692, 18.534], [4.848, 6.019, 11.619], [1.761, 5.822, 15.671], [10.098, 1.988, 19.0], [3.032, 10.086, 20.873], [8.281, 10.087, 20.876], [5.8, 8.336, 22.638], [7.472, 4.548, 14.83], [7.171, 4.207, 12.792], [6.267, 10.467, 14.45], [6.292, 8.214, 11.799], [2.208, 7.537, 17.612], [8.151, 1.25, 19.057], [9.759, 8.262, 18.632], [6.814, 3.016, 17.313], [1.587, 0.724, 16.764]]}, "structure_after_r2SCAN": {"cell_angstrom": [10.5, 10.5, 28.0], "elements": "O O O Si O Si Si Si Si O O O Si O O Si O O Si O Si O O Si O Si O Si O Si O O O O O Si O O Si O Si O O O O O O Si O O O O O O O Si O Si Si Si Si O Si O O O O O Si O O O O Hf O Hf Hf O O O O O O O O O Hf Hf O O O Hf O Hf O O O O Hf O Hf O O O Hf O Hf Hf O O O O Hf Hf Hf O Hf Hf O Hf O O O Hf Hf Hf O O O Hf O Hf O O O O O O O O Hf O O O O Dy O O Ra O O Ra Dy", "tags": "101001111001011111000011000010001111110101010010000100011110101101010100221221221222211121211122222122112111212212211112111122121221112121111222111111111", "positions_angstrom": [[2.778, 5.192, 10.18], [8.64, 5.703, 7.591], [2.453, 9.846, 9.025], [5.654, 4.928, 6.782], [6.681, 10.021, 8.891], [5.992, 0.974, 9.166], [3.666, 4.997, 11.5], [2.329, 8.743, 12.114], [1.523, 4.752, 9.272], [6.353, 4.644, 8.228], [8.553, 8.902, 7.473], [1.276, 2.369, 12.475], [1.719, 0.686, 8.572], [7.612, 0.334, 11.957], [10.52, 5.59, 11.864], [8.968, 10.179, 11.424], [4.682, 0.939, 10.237], [10.217, 0.52, 11.978], [2.967, 1.622, 6.003], [2.766, 3.223, 5.692], [8.082, 9.222, 8.97], [2.188, 3.916, 8.061], [7.984, 7.835, 9.82], [1.238, 1.07, 11.555], [8.873, 7.211, 5.444], [7.969, 4.474, 8.438], [9.904, 9.843, 5.432], [2.728, 4.519, 6.646], [0.395, 3.875, 9.996], [0.227, 0.651, 5.973], [0.451, 7.987, 6.814], [4.494, 1.259, 5.51], [9.092, 3.417, 12.066], [9.089, 10.18, 9.814], [8.449, 4.609, 9.962], [2.914, 8.371, 9.375], [1.338, 1.394, 9.97], [4.44, 8.161, 9.891], [8.563, 2.838, 6.05], [8.091, 1.892, 14.013], [8.208, 5.837, 6.02], [6.639, 2.21, 10.111], [2.876, 1.287, 7.597], [5.863, 2.021, 12.653], [8.455, 3.114, 7.664], [5.592, 3.574, 5.916], [1.348, 8.16, 13.236], [9.53, 8.482, 6.26], [0.432, 0.506, 7.589], [6.58, 5.996, 5.973], [1.726, 0.815, 5.311], [1.992, 8.014, 10.683], [4.114, 5.325, 6.907], [0.811, 6.047, 8.6], [7.326, 1.817, 5.635], [7.833, 7.612, 11.46], [7.891, 6.124, 11.989], [5.311, 2.179, 11.119], [4.908, 7.719, 11.395], [1.43, 6.865, 7.348], [6.974, 0.951, 13.327], [1.761, 5.754, 6.197], [9.756, 4.475, 10.996], [4.538, 3.586, 11.317], [8.563, 4.352, 5.365], [3.872, 8.366, 12.46], [5.712, 1.647, 7.749], [2.222, 10.364, 11.994], [5.797, 2.002, 6.178], [8.984, 8.671, 12.056], [2.737, 7.598, 7.978], [9.898, 2.016, 5.669], [8.36, 3.232, 20.565], [9.834, 10.231, 21.949], [0.202, 0.794, 14.643], [9.835, 3.231, 21.949], [1.996, 8.481, 20.846], [1.757, 1.758, 18.739], [0.629, 4.979, 22.317], [3.109, 6.731, 20.562], [1.806, 4.784, 18.494], [5.83, 6.733, 20.368], [8.688, 1.482, 22.378], [3.437, 4.981, 22.376], [8.358, 6.734, 20.566], [0.11, 4.164, 14.527], [3.365, 3.374, 18.221], [1.062, 5.984, 13.59], [0.629, 8.482, 22.32], [4.494, 8.316, 18.84], [5.829, 10.231, 20.368], [4.84, 10.252, 18.298], [9.992, 7.108, 14.408], [8.842, 6.754, 18.381], [0.583, 3.23, 20.361], [5.877, 1.481, 22.325], [3.111, 3.231, 20.561], [8.689, 8.483, 22.378], [4.583, 3.23, 21.952], [1.089, 9.187, 15.914], [7.246, 1.482, 20.853], [3.436, 1.482, 22.375], [5.113, 7.738, 16.383], [7.473, 6.943, 16.816], [7.248, 4.982, 20.852], [9.815, 5.829, 16.894], [8.384, 6.238, 15.175], [8.556, 9.915, 17.879], [0.58, 10.23, 20.362], [2.789, 5.199, 12.804], [0.581, 6.732, 20.363], [8.69, 4.984, 22.377], [6.524, 8.834, 15.518], [7.244, 8.482, 20.855], [1.998, 4.979, 20.846], [8.635, 9.365, 15.856], [5.689, 6.795, 18.139], [0.909, 4.501, 16.556], [7.338, 5.294, 18.771], [4.58, 10.231, 21.952], [9.932, 3.191, 17.21], [10.245, 0.495, 17.614], [3.343, 10.156, 17.101], [10.114, 2.434, 13.668], [1.997, 1.482, 20.845], [9.834, 6.732, 21.949], [7.319, 8.284, 18.805], [5.878, 4.98, 22.322], [2.401, 3.04, 16.488], [4.581, 6.73, 21.952], [5.832, 3.23, 20.367], [10.301, 9.193, 14.622], [4.62, 5.002, 17.926], [6.512, 10.209, 17.188], [3.436, 8.481, 22.374], [7.249, 7.535, 14.263], [0.628, 1.482, 22.317], [4.656, 1.838, 18.268], [4.911, 6.075, 11.511], [1.838, 5.864, 15.444], [10.098, 2.109, 18.741], [3.108, 10.231, 20.562], [8.357, 10.232, 20.565], [5.876, 8.481, 22.327], [7.445, 4.598, 14.614], [7.096, 4.271, 12.602], [6.226, 10.4, 14.251], [6.365, 8.265, 11.719], [2.396, 7.575, 17.339], [8.141, 1.383, 18.761], [9.827, 8.435, 18.351], [6.853, 3.124, 17.065], [1.645, 0.793, 16.558]]}, "notes_on_the_results": {"known_limit": "Where our DFT code holds a lanthanide's 4f shell in the core, it uses pslibrary's PAW files with an added f projector. That projector was set by agreement with VASP, so a repeat in VASP isn't wholly independent. "}, "run_times": ["melt and quench of 2 cells with the learned potential PET-MAD, 64 runs (153 atoms): 2,595 to 5,361 s each on 4 vCPUs (AMD EPYC, Intel Xeon).", "r²SCAN relaxation in our DFT code, 128 runs (153 atoms): 208 to 2,687 s each on 16 vCPUs (AMD EPYC, Intel Xeon).", "HSE06 single point in our DFT code, 4 runs (153 atoms): 413 to 945 s each on 16 vCPUs (AMD EPYC, Intel Xeon)."]}